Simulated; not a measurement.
{"formula": "AgAlGeSe4", "space_group": "I-4", "property": "relaxed structure and formation energy", "method": {"name": "r²SCAN+rVV10", "program": "dft", "known_error": "On compounds with a large volume per atom in our tests, it missed measured formation enthalpies by 0.06 eV per atom and volumes by 1.7% on average. Its competing phases and elements may have used one too. Put on one zero, their energies agreed within 0.13 meV per atom in nine of ten, but about one magnetic run in fifty ended in another state."}, "notes": ["A learned potential took the relaxation's first steps, and DFT finished it. No distortion of lower symmetry was looked for, except any that an order of spins or orbitals brings, so the crystal may be unstable against one.", "The hull is built from a list of measured and predicted phases of these elements, in the same method. Most of those were relaxed by a learned potential and then loosely by DFT, which in a few left the potential's cell as it was.", "In our tests the cohesive energies of 22 transition metals missed by 0.4 eV per atom on average, and a compound carries its elements' errors in proportion.", "The formation energy is relative to fcc Ag, fcc Al, diamond Ge and trigonal Se.", "Our list of phases has no other structure of this formula, so none was compared.", "r²SCAN+rVV10 puts Cu's and Ag's filled d levels too high, so such a compound's gap is typically 0.6 to 1.1 eV too narrow, and can close."], "structure": {"cell": {"a": 5.898, "c": 10.236}, "sites": [["Ag", "2a", 0, 0, 0], ["Al", "2b", 0, 0, 0.5], ["Ge", "2c", 0, 0.5, 0.25], ["Se", "8g", 0.2313, 0.2355, 0.3632]], "relaxed_in": "r²SCAN+rVV10", "before_relaxation": {"source": "a calculated one from the Alexandria database", "space_group": "I-4", "cell": {"a": 6.001, "c": 10.442}, "sites": [["Ag", "2a", 0, 0, 0], ["Al", "2b", 0, 0, 0.5], ["Ge", "2c", 0, 0.5, 0.25], ["Se", "8g", 0.2286, 0.2371, 0.365]]}}, "values": {"formation_energy_eV_per_atom": -0.533, "energy_above_hull_meV_per_atom": 3, "cohesive_energy_eV_per_atom": 3.64, "band_gap_eV": 1.83, "gap_is_direct": false, "least_direct_gap_eV": 1.99, "density_g_per_cm3": 4.88, "volume_Å3_per_atom": 25.44, "magnetic_order": "none", "dimensions_of_bonding": 3, "is_polar": false, "nearest_neighbours_Å": {"Ge–Se": 2.37, "Al–Se": 2.4, "Ag–Se": 2.63}, "neighbours": {"Ag": "4 Se at 2.63 Å [AgSe₄ tetrahedron, angles 106 to 116°]", "Al": "4 Se at 2.40 Å [AlSe₄ tetrahedron]", "Ge": "4 Se at 2.37 Å [GeSe₄ tetrahedron, angles 104 to 122°]", "Se": "1 Ge at 2.37 Å, 1 Al at 2.40 Å and 1 Ag at 2.63 Å"}, "shortest_distances_of_other_pairs_Å": {"Ag–Ge": 3.9, "Al–Ge": 3.9}, "lowest_mixture_of_other_formulas": [{"formula": "AgAlSe2", "space_group": "I-42d", "share_of_atoms": 0.571, "formation_energy_eV_per_atom": -0.712, "structure_is_from": "the Materials Project"}, {"formula": "GeSe2", "space_group": "I-42d", "share_of_atoms": 0.429, "formation_energy_eV_per_atom": -0.301, "structure_is_from": "the Materials Project"}], "energy_above_that_mixture_meV_per_atom": 3}, "measured": ["Measured on AgAlGeSe4 (phase not stated): band gap 2.02 eV.", "Measured on AgAlGeSe4 (phase not stated): optical gap 2.02 eV (298 K)."], "notes_on_the_results": {"notes": ["Through its 4 Se, Ag shares corners with 4 Al and 4 Ge. Through its 4 Se, Al shares corners with 4 Ag and 4 Ge. Through its 4 Se, Ge shares corners with 4 Ag and 4 Al.", "The relaxed crystal is itself among the listed phases, one from Alexandria.", "No moments survive from a start with parallel spins.", "The band gap is indirect, from a point near k = (0.63, 0.08, 0) to Γ. The least direct gap lies at the zone-boundary point k = (0.5, 0.5, 0). Here k is in the reciprocal axes of the conventional cell."]}, "run_times": {"relaxation_and_ground_state": ["The learned potential PET-MAD, first guess at the structure, which DFT may not use (7 atoms): 11 s on 4 vCPUs (AMD EPYC).", "r²SCAN+rVV10 single point, 2 runs (7 atoms): 15 s (4×4×4 k-mesh, spin-polarised) and 16 s (245 k-points) on 4 vCPUs (AMD EPYC).", "r²SCAN+rVV10 relaxation (7 atoms, 4×4×4 k-mesh, 6 steps): 17 s on 4 vCPUs (AMD EPYC).", "r²SCAN+rVV10 single point with band energies, 3 runs (7 atoms, 4×4×4 k-mesh): from 13 s (bands at 28 k-points) to 18 s (bands at 63 k-points) on 4 vCPUs (AMD EPYC), summing to 48 s.", "Together these used 7.1 vCPU-minutes."]}}